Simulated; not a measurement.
{"formula": "Y7GeS5", "space_group": "Cmcm", "property": "plasma frequency and Fermi velocity", "method": {"name": "r²SCAN", "program": "The DFT code and BoltzTraP2 26.3.1", "known_error": "In our tests on 28 metals, its plasma frequencies missed the measured ones by 13% in the median and were mostly too high, most of all in the magnets Fe and FeSn, at 1.7 and 2.6 times the measured."}, "notes": ["BoltzTraP2 interpolated the bands from 1251 irreducible k-points. The sums over the Fermi surface are at 300 K, without spin–orbit coupling. The plasma frequency is Drude's, unscreened. All electrons are taken to have one mean free path λ, which isn't calculated. Correlations that make electrons heavier are left out."], "structure": {"cell": {"a": 3.948, "b": 12.797, "c": 23.157}, "sites": [["Y", "4c", 0, 0.4667, 0.25], ["Y", "8f", 0, 0.0942, 0.6138], ["Y", "8f", 0, 0.185, 0.1777], ["Y", "8f", 0, 0.3614, 0.537], ["Ge", "4c", 0, 0.8029, 0.25], ["S", "4a", 0, 0, 0], ["S", "8f", 0, 0.2745, 0.0711], ["S", "8f", 0, 0.4533, 0.6419]], "relaxed_in": "r²SCAN", "starting_structure": "a calculated one from the Alexandria database"}, "values": {"plasma_frequency_eV": 2.42, "rms_fermi_velocity_1e5_m_per_s": 3.21, "resistivity_times_mean_free_path_1e-16_ohm_m2": 29.4, "lowest_plasma_frequency_eV": 1.94, "highest_plasma_frequency_eV": 2.7, "resistivity_times_mean_free_path_along_best_axis_1e-16_ohm_m2": 25.7, "resistivity_times_mean_free_path_along_worst_axis_1e-16_ohm_m2": 39.5}, "ground_state": {"method": "r²SCAN", "program": "dft", "energy_above_hull_meV_per_atom": 20, "magnetic_order": "none"}, "notes_on_the_results": {"notes": ["The plasma frequency is 2.70 eV along b, 2.56 along a and 1.94 along c, with a root mean square of 2.42. On their own k-mesh, these sums have 0.49 states per eV and atom at the Fermi level.", "The resistivity times λ is 25.7 × 10⁻¹⁶ Ω m² along b, 26.4 along a and 39.5 along c, with a harmonic mean of 29.4."]}, "run_times": {"this_property": ["r²SCAN single point with band energies, 9 runs (26 atoms, 80 k-points): from 26 s (bands at 44 k-points) to 4.0 min (bands at 1,251 k-points) on 16 vCPUs, summing to 12 min.", "BoltzTraP2, band interpolation and Boltzmann transport, 5 runs (26 atoms, 10 bands): from 3 s (44 irreducible k-points) to 12 s (1,251 irreducible k-points) on 4 vCPUs (AMD EPYC), summing to 27 s.", "Together these used 3.1 vCPU-hours."]}}